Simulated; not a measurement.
{"formula": "PbTiOF4", "space_group": "Pbcm", "property": "electric field gradients and quadrupole couplings", "method": {"name": "r²SCAN+rVV10", "program": "dft", "known_error": "In our tests on 74 crystals, 83 quadrupole couplings of various elements lay typically 10% from the measured ones, and within 25% four times in five, though small ones can be far off."}, "notes": ["The gradients are for atoms at rest. Vzz is the tensor's principal value of largest size. A coupling is the size of eQVzz/h, for the isotope's tabulated quadrupole moment Q (Stone, IAEA, INDC(NDS)-0833, 2021). A site's number counts its element's sites in the structure's order.", "Spin–orbit coupling is left out, which can move the gradients at and beside Pb. In our tests it moved some heavy elements' by next to nothing, and Bi's in Bi₂Se₃ by over half.", "We haven't compared a gradient at Pb with measurement, so the known error doesn't cover it.", "The remaining notes are on the crystal's structure and ground state.", "In a wide-gap oxide of Ti, V, Nb, Ta, Mo or W, the gap in r²SCAN+rVV10 is typically 0 to 15% below the measured edge of absorption, by our tests."], "caution": "Some of these results are doubtful; see the notes after them.", "structure": {"cell": {"a": 4.963, "b": 13.349, "c": 5.515}, "sites": [["Pb", "4d", 0.2155, 0.0921, 0.25], ["Ti", "4d", 0.3329, 0.8233, 0.25], ["O", "4c", 0.5229, 0.25, 0], ["F", "4d", -0.001, 0.2559, 0.25], ["F", "4d", 0.389, 0.4193, 0.25], ["F", "8e", 0.1632, 0.5812, 0.5143]], "relaxed_in": "r²SCAN+rVV10", "starting_structure": "a guess, made by putting other elements into another crystal's structure, and relaxing or resizing it with learned potentials"}, "values": {"sites": {"Pb": {"Vzz_1e21_V_per_m2": -10.8, "asymmetry": 0.07}, "Ti": {"Vzz_1e21_V_per_m2": 0.75, "asymmetry": 0.82, "Vzz_axis": "at 59° to its shortest bond (to O)", "isotope": "49Ti", "quadrupole_coupling_size_MHz": 4.48, "highest_NQR_line_MHz": 0.892}, "O": {"Vzz_1e21_V_per_m2": 0.92, "asymmetry": 0.42, "isotope": "17O", "quadrupole_coupling_size_MHz": 0.57, "highest_NQR_line_MHz": 0.166}, "F1": {"Vzz_1e21_V_per_m2": 7.08, "asymmetry": 0.18}, "F2": {"Vzz_1e21_V_per_m2": 3.29, "asymmetry": 0.81}, "F3": {"Vzz_1e21_V_per_m2": 5.57, "asymmetry": 0.69}}}, "ground_state": {"method": "r²SCAN+rVV10", "program": "dft", "energy_above_hull_meV_per_atom": 0, "magnetic_order": "none"}, "notes_on_the_results": {"notes": ["Where the asymmetry is near 1, Vzz's sign and axis say little."]}, "run_times": {"this_property": ["r²SCAN+rVV10 single point with electric field gradients (28 atoms, 100 k-points): 15 s on 16 vCPUs (Intel Xeon)."]}}